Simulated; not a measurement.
{"formula": "MgHf(SO4)3", "space_group": "R3c", "property": "electric field gradients and quadrupole couplings", "method": {"name": "r²SCAN", "program": "dft", "known_error": "In our tests on 74 crystals, 83 quadrupole couplings of various elements lay typically 10% from the measured ones, and within 25% four times in five, though small ones can be far off."}, "notes": ["The gradients are for atoms at rest. Vzz is the tensor's principal value of largest size. A coupling is the size of eQVzz/h, for the isotope's tabulated quadrupole moment Q (Stone, IAEA, INDC(NDS)-0833, 2021). A site's number counts its element's sites in the structure's order.", "Spin–orbit coupling is left out, which can move the gradients at and beside Hf. In our tests it moved some heavy elements' by next to nothing, and Bi's in Bi₂Se₃ by over half.", "The remaining notes are on the crystal's structure and ground state.", "The gap in r²SCAN is typically 20 to 30% too narrow, by our tests."], "values": {"sites": {"Mg": {"Vzz_1e21_V_per_m2": 0.107, "asymmetry": 0.0, "Vzz_axis": "along c", "isotope": "25Mg", "quadrupole_coupling_size_MHz": 0.513, "highest_NQR_line_MHz": 0.154}, "Hf": {"Vzz_1e21_V_per_m2": 3.03, "asymmetry": 0.0, "isotope": "177Hf", "quadrupole_coupling_size_MHz": 247, "highest_NQR_line_MHz": 52.9}, "S": {"Vzz_1e21_V_per_m2": -3.96, "asymmetry": 0.35, "isotope": "33S", "quadrupole_coupling_size_MHz": 6.65, "highest_NQR_line_MHz": 3.4}, "O1": {"Vzz_1e21_V_per_m2": 14.4, "asymmetry": 0.07, "isotope": "17O", "quadrupole_coupling_size_MHz": 8.93, "highest_NQR_line_MHz": 2.68}, "O2": {"Vzz_1e21_V_per_m2": 13.6, "asymmetry": 0.08, "isotope": "17O", "quadrupole_coupling_size_MHz": 8.43, "highest_NQR_line_MHz": 2.53}, "O3": {"Vzz_1e21_V_per_m2": 14.5, "asymmetry": 0.05, "isotope": "17O", "quadrupole_coupling_size_MHz": 8.98, "highest_NQR_line_MHz": 2.69}, "O4": {"Vzz_1e21_V_per_m2": 13.6, "asymmetry": 0.07, "isotope": "17O", "quadrupole_coupling_size_MHz": 8.43, "highest_NQR_line_MHz": 2.53}}}, "structure": {"cell": {"a": 8.717, "c": 22.46}, "sites": [["Mg", "6a", 0, 0, -0.0011], ["Hf", "6a", 0, 0, 0.2108], ["S", "18b", 0.0083, 0.2911, 0.1027], ["O", "18b", 0.0287, 0.206, 0.7625], ["O", "18b", 0.031, 0.2067, 0.0508], ["O", "18b", 0.1567, 0.4627, 0.8233], ["O", "18b", 0.1581, 0.4649, 0.1128]], "relaxed_in": "r²SCAN", "starting_structure": "a calculated one from the Materials Project"}, "ground_state": {"method": "r²SCAN", "program": "dft", "energy_above_hull_meV_per_atom": 0, "magnetic_order": "none"}, "run_times": {"this_property": ["r²SCAN single point with electric field gradients (34 atoms, 108 k-points): 14 s on 16 vCPUs (AMD EPYC)."]}}